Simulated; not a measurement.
{"formula": "Sr3Ag2Sc2O5S2", "space_group": "I4/mmm", "property": "elastic stiffness", "method": {"name": "r²SCAN, from the stresses under strains of about 1% with the atoms relaxed, at 0 K", "program": "dft", "known_error": "In our tests of r²SCAN on semiconductors and insulators without moments, the bulk modulus was typically 6% from the measured one (167 crystals), and the shear modulus 4%, mostly too high (57)."}, "notes": ["The constants are the independent ones, in Voigt's notation, with x along a and y in the plane of a and b.", "The first three moduli are a polycrystal's, as Hill's means of Reuss's and Voigt's bounds, and they give the sound speeds and the Debye temperature. The hydrostatic bulk modulus is a single crystal's, in the limit of zero pressure. The minimum conductivity is Cahill's estimate of what vibrations alone would carry in the same solid fully disordered, at high temperature, and isn't the crystal's.", "An elastically stable crystal can still have unstable vibrations.", "The remaining notes are on the crystal's structure and ground state.", "r²SCAN puts Cu's and Ag's filled d levels too high, so such a compound's gap is typically 0.8 to 1.5 eV too narrow, and can close."], "values": {"bulk_modulus_GPa": 93.3, "shear_modulus_GPa": 48.5, "young_modulus_GPa": 124, "poisson_ratio": 0.28, "elastically_stable": true, "elastic_constants_GPa": {"C11": 177, "C12": 90.6, "C13": 57.4, "C33": 112, "C44": 45.3, "C66": 71.8}, "density_g_per_cm3": 5.16, "hydrostatic_bulk_modulus_GPa": 89.2, "bulk_modulus_bounds_GPa": [89.2, 97.5], "shear_modulus_bounds_GPa": [47.1, 49.9], "universal_anisotropy_index": 0.39, "bulk_over_shear_modulus": 1.92, "young_moduli_along_x_y_z_GPa": [123, 123, 87.2], "linear_compressibilities_along_x_y_z_per_TPa": [2.33, 2.33, 6.55], "longitudinal_sound_speed_km_per_s": 5.53, "transverse_sound_speed_km_per_s": 3.07, "mean_sound_speed_km_per_s": 3.42, "debye_temperature_K": 400, "minimum_lattice_thermal_conductivity_W_per_m_K": 1.0}, "structure": {"cell": {"a": 4.109, "c": 27.168}, "sites": [["Ag", "4d", 0, 0.5, 0.25], ["Sr", "2a", 0, 0, 0], ["Sr", "4e", 0, 0, 0.1368], ["Sc", "4e", 0, 0, 0.4275], ["O", "2b", 0, 0, 0.5], ["O", "8g", 0, 0.5, 0.0816], ["S", "4e", 0, 0, 0.3136]], "relaxed_in": "r²SCAN", "starting_structure": "a calculated one from the Open Quantum Materials Database"}, "ground_state": {"method": "r²SCAN", "program": "dft", "energy_above_hull_meV_per_atom": 60, "magnetic_order": "none"}, "run_times": {"this_property": ["r²SCAN relaxation in a fixed cell for the elastic constants, 4 runs (14 atoms, 100 k-points): from 13 s (4 steps) to 22 s (5 steps) on 16 vCPUs (AMD EPYC), summing to 64 s.", "r²SCAN relaxation in a fixed cell for the elastic constants (14 atoms, 100 k-points, 2 steps): 17 s on 4 vCPUs (AMD EPYC).", "Together these used 18 vCPU-minutes."]}}